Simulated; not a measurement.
{"formula": "CsBiCr2O8", "space_group": "P-3", "property": "spin–orbit splittings at the band edges", "method": {"name": "r²SCAN with spin–orbit coupling", "program": "dft", "known_error": "In our tests on 11 semiconductors with no atom heavier than tellurium, r²SCAN's split-off energies were typically 5% under the measured ones (in Carrier and Wei, arXiv:cond-mat/0403409), while its gaps are usually too narrow, and its spin splittings have had only one test against measurement (Sakano et al., arXiv:1205.3005)."}, "notes": ["The bands, and so the gap, were made self-consistent with spin–orbit coupling, with no atom moved.", "The crystal has an inversion, which with time reversal keeps every level twofold, so no band's spins are split.", "The remaining notes are on the crystal's structure and ground state.", "With spin–orbit coupling a gap in r²SCAN is usually too narrow, so it needn't be nearer the real one than the gap without."], "caution": "Some of these results are doubtful; see the notes after them.", "values": {"r²SCAN_gap_without_the_coupling_eV": 2.39, "r²SCAN_gap_with_the_coupling_eV": 2.24, "valence_top_at": "Γ", "conduction_bottom_at": "M", "valence_spin_splitting_meV": 0, "valence_spin_splitting_coefficient_α_eV_Å": 0, "conduction_spin_splitting_meV": 0, "conduction_spin_splitting_coefficient_α_eV_Å": 0}, "structure": {"cell": {"a": 5.501, "c": 8.596}, "sites": [["Cs", "1a", 0, 0, 0], ["Bi", "1b", 0, 0, 0.5], ["Cr", "2d", "1/3", "2/3", 0.2702], ["O", "2d", "1/3", "2/3", 0.0842], ["O", "6g", 0.0758, 0.3601, 0.3324]], "relaxed_in": "r²SCAN", "starting_structure": "a calculated one from the Alexandria database"}, "ground_state": {"method": "r²SCAN", "program": "dft", "energy_above_hull_meV_per_atom": 0, "magnetic_order": "none"}, "notes_on_the_results": {"notes": ["Without the coupling, the conduction edge at M has three levels within 446 meV. With it, the second pair of levels there lies 378 meV higher than the first, and the third 569 meV higher. The closest fit to one threefold level has a split-off energy of 331 meV. That doesn't count as a value, since levels so far apart may be unrelated, and fit by chance.", "Without the coupling, the valence edge isn't a threefold level that lies clear of the other bands, so it gets no split-off energy.", "The remaining notes are on the crystal's structure and ground state.", "Without spin–orbit coupling, a wide gap in r²SCAN of an oxide of Bi is typically within about 10% of the measured edge of absorption."]}, "run_times": {"this_property": ["r²SCAN+SOC single point with band energies (12 atoms, 48 k-points, with a search for the band edges over many further k-points): 6 s on 16 vCPUs (AMD EPYC)."]}}